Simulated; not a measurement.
{"title": "Infrared bands of the groups that end α-cristobalite SiO₂(101) with 4.9 Cl per nm²", "sort": "a face's ending", "surface": "α-cristobalite SiO₂(101) with 4.9 Cl per nm²", "series": [{"series": "faces that are ended with Cl", "what_changes": "the surface", "here": "α-cristobalite SiO₂(101) with 4.9 Cl per nm²"}], "method": {"structures": "The slab was cut from the bulk crystal, with two sheets of tetrahedra. Its lowest layers are held at the bulk's places, and their cut bonds are capped with H. Its top was annealed with the learned potential PET-MAD-S 1.6, and r²SCAN+rVV10 then chose among several forms. r²SCAN+rVV10 in our DFT code relaxed the slab. The periodic cell is 12.86 by 12.86 Å at 99°, with about 10 Å of vacuum along z. For this record each method relaxed all but the 40 held atoms again, in that same cell, by our quasi-Newton optimiser on VASP's forces, to 0.015 eV/Å unless a doubt says otherwise.", "dft": "Plane-wave PAW DFT in VASP 6.6.1, with a cutoff of 520 eV, the Γ point alone, Gaussian smearing of 0.01 eV, a dipole correction, and no spin unless a note says so. A value is r²SCAN+rVV10's unless it names another method.", "vibrations": "Each method's force constants are from central differences of its forces, at ±0.03 Å, or ±0.015 Å for an H on C, N, O, F or another H. Only the atoms whose positions are listed move: the top's ending groups, and usually the atoms that hold them. The others are held in place, and atoms that a translation of the slab relates share their constants.", "bands": "A band gathers nearby modes with one assignment, and gives their summed intensity and their mean wavenumber, weighted by the intensities of r²SCAN+rVV10's modes. Another method's modes, and those with every moving H replaced by D, are matched by overlap, and left out where that is poor. Modes under 300 cm⁻¹ aren't given, nor the slab's own, nor most that are dark because like groups move out of phase. A band's coupling is the kinetic energy that the held neighbours would have as free masses, as a share of its own. It's stated from 4%, where the band is less sure, and the band is left out from 8%, or from 30% for a ligand's own motion. Some that are given still lie among the slab's own phonons, and would mix with them.", "intensities": "An intensity is the usual double-harmonic one, per mole of cells, for only the named directions of the field. The normal one is from the slope of the whole cell's dipole, so it includes the slab's screening, and is that for a field in the vacuum. No in-plane one is given for a structure with spin, a gap under 0.5 eV or Born charges that failed our checks, where a band that looks weak may be strong for a field along the surface."}, "known_errors": ["Against 27 measured bands of groups on oxides and nitrides, mostly as powders or films, r²SCAN+rVV10's wavenumbers (with anharmonicity for stretches of H, and otherwise harmonic) are a median 1.5% off, or 27 cm⁻¹, with 11 too high. 25 are within 6%, and the worst is 9% off. Of 24 differences of 20 cm⁻¹ or more between like bands, 19 have the right sign, and their median error is 60%. 2 more measured bands couldn't be matched with a calculated one. 1 hadn't finished, and couldn't turn the verdict. That missed our marks, which were a median of 2.5%, nine in ten within 6%, four signs in five, and differences to 50%.", "Intensities weren't checked on surfaces. In 21 measured bands of 8 small gases, r²SCAN+rVV10's are a median 18% off, and lie between 0.7 and 1.6 times the measured ones, which are themselves unsure by 10 to 20%.", "On 10 structures, letting one more shell of atoms move moved the bands above 1200 cm⁻¹ by a median of under 0.1% (at most 0.9%), and moved or split the lower ones by a median 0.7% (at most 7.4%). The former's intensities of over 10 km/mol changed by a median of under 1% (at most 87%).", "On 10 structures, a cutoff of 800 eV with finer grids (or on a metal a finer k-mesh and semicore shells) moved the bands above 1200 cm⁻¹ by a median 0.4% (at most 0.9%), and moved or split the lower ones by a median 0.2% (at most 2.1%). The former's intensities of over 10 km/mol changed by a median 3% (at most 25%).", "Wavenumbers are unscaled, and are for this one structure at rest, with its periodic images moving in phase. Overtones, Fermi resonances, line widths, temperature, other conformers and sites, and coupling to groups that are held are all left out."], "on_this_surface": {"moving_atoms": "Si₈Cl₈", "modes_given": "0 of 48", "strongest_left_out_for_their_coupling": ["Si–Cl stretch of Cl on Si"], "positions_Å": "Si73 5.08 7.32 11.07; Si74 1.35 10.50 11.07; Si75 -6.10 16.84 11.07; Si76 -2.38 13.67 11.07; Si81 5.25 12.29 11.58; Si82 1.52 15.46 11.58; Si83 -5.93 21.81 11.58; Si84 -2.20 18.64 11.58; Cl97 5.00 7.92 13.00; Cl98 1.27 11.09 13.00; Cl99 -6.18 17.44 13.00; Cl100 -2.45 14.27 13.00; Cl101 4.98 11.60 13.45; Cl102 1.25 14.77 13.45; Cl103 -6.21 21.12 13.45; Cl104 -2.48 17.95 13.45"}, "notes": ["No band is left to give on this surface, since every mode is too low, dark, the slab's own, or too strongly coupled to the held atoms."], "run_times": ["r²SCAN+rVV10 relaxation in VASP, after a rough warm-up in PBEsol (104 atoms): 535 s on 32 vCPUs (AMD EPYC).", "r²SCAN+rVV10 force constants and dipole derivatives by finite differences in VASP, after a rough warm-up in PBEsol, 2 runs (104 atoms): 2,605 to 2,939 s each on 32 vCPUs (AMD EPYC).", "rev-vdW-DF2 relaxation in VASP, after a rough warm-up in PBEsol (104 atoms): 935 s on 16 vCPUs (AMD EPYC).", "rev-vdW-DF2 force constants and dipole derivatives by finite differences in VASP, after a rough warm-up in PBEsol, 2 runs (104 atoms): 1,614 to 2,357 s each on 16 vCPUs (AMD EPYC).", "PBEsol relaxation in VASP, after a rough warm-up in PBEsol (104 atoms): 301 s on 16 vCPUs (AMD EPYC).", "PBEsol force constants and dipole derivatives by finite differences in VASP, after a rough warm-up in PBEsol, 2 runs (104 atoms): 553 to 610 s each on 16 vCPUs (AMD EPYC).", "PBEsol Born charges by perturbation theory in VASP, after a rough warm-up in PBEsol (104 atoms): 3,898 s on 16 vCPUs (AMD EPYC)."]}